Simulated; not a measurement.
{"step": "CH3CH2CH3* → CH3CH2CH2* + H*", "face": "Rh(211)", "about": "Part of a network of reactions for the thermal atomic layer deposition of Rh on itself. The slab was cut from the crystal at rev-vdW-DF2's lattice (a = 3.811 Å), and is 8.4 Å thick, with its lowest 50% of atoms held. It has (111) terraces three atoms wide, between (100) steps. In rev-vdW-DF2's tests of this slab with Cl, CO and an adatom, a finer k-mesh than the energies' moved an energy of adsorption by up to 0.02 eV (1.3%), a wider cell (where the site was the same) by 0.006 eV (0.4%), and more held layers by 0.03 eV (1.7%), where the percentages are of those energies' mean size. The clean slab has no moment in rev-vdW-DF2, but r²SCAN+rVV10 has a magnetic state that is 2 meV an atom lower, which isn't used.", "method": "Plane-wave PAW DFT in our DFT code. rev-vdW-DF2 made the structures and vibrations, from starts that learned potentials proposed, and r²SCAN+rVV10, optB88-vdW and RPBE are single points on those structures. optB88-vdW is close kin to rev-vdW-DF2, so their agreement shows little, and RPBE has no dispersion, so it binds large fragments too weakly. A star marks what is adsorbed. Each fragment is alone in its cell on a clean face, where a film that grows is crowded and rough. Energies are electronic, with no zero-point energy unless they say so. The slab is Rh72, with its lowest 36 atoms held, in a cell of 1.07 nm² by 25 Å, with a dipole correction. Its k-mesh is 2×2 shifted for structures and 3×3 for energies, which are extrapolated from a Gaussian smearing of 0.2 eV. Each energy had a search for lower electronic states. rev-vdW-DF2's also tested for a magnet, and the other methods have spin only where it found one. Wavenumbers are with the slab held still, so by the reduced mass the stretch of a bond to one of its atoms is too low, by up to about half where that atom is much the lighter. Reactants and products are each at their lowest found, and apart, from runs that aren't among those timed here. Free molecules and solids were relaxed in rev-vdW-DF2 too, in cells and meshes of their own, and each method has one cutoff for them and the slab. Atoms count as bonded within 1.22 times the sum of their covalent radii plus 0.1 Å, and hollows of different stacking aren't told apart.", "search": "The learned potential PET-MAD began 18 scans and 40 guesses with the bonds half made, and refined the lowest, which it also tried at 24 other places. Another learned potential climbed from 32 copies of the lowest tops. DFT tried 4 of the lowest paths, and a lower one may exist. Moves between sites and conformers are taken to be faster than the step. One calculator jumped between all these structures, which is the likely cause of any warning on its trajectory's energy.", "known_errors": ["Against 15 barriers of small molecules on Ru, Rh, Ir and NiAl, derived from measurements (three are those of functionals that match molecular beams, one of them RPBE), the mean absolute error was 0.41 eV (46% of the mean size) in rev-vdW-DF2, 0.50 (55%) in r²SCAN+rVV10, 0.35 (39%) in optB88-vdW and 0.16 (18%) in RPBE. On average rev-vdW-DF2 put the 7 from the gas 0.56 eV (77%) too low, the 5 splittings on the surface 0.29 eV (31%) too low and the 3 recombinations 0.28 eV (22%) too high. In rev-vdW-DF2, 29 differences between them of over 0.2 eV (0.87 on average) were 58% off, and 86% had the right sign. So rev-vdW-DF2 missed our pass mark (0.2 eV and 25%, with differences under 50% off and 85% right in sign). RPBE met it. Trends between faces are barely tested. No measured case had a halogen, a precursor or a large ligand, or was on Mo or a silicide.", "A random 162 steps were searched again on PET-MAD alone, about three times as hard and from another seed. In rev-vdW-DF2 its top was over 0.1 eV lower (about 14% of a typical barrier) in 24, and that much higher in 11. Only 10 of the lower ones were converged saddles that lead to the products, and those were at most 0.5 eV lower.", "As a test of the program alone, VASP made r²SCAN+rVV10 single points on the same structures for 1099 steps of smaller fragments without spin. Its barriers differed from our DFT code's by a mean 0.004 eV (0.6% of their mean size), and by at most 0.03."], "outcome": "The top is a saddle that was converged on DFT's forces, with a negative curvature along its mode. DFT relaxations from its two sides gave the structures before and after it. Those could stop at 0.05 eV/Å, so either may be a shelf and no true minimum.", "top_above_the_reactants_eV": {"rev-vdW-DF2": 0.46, "r²SCAN+rVV10": 0.53, "optB88-vdW": 0.49, "RPBE": 0.58, "range": "0.12 eV, 23% of their mean size (0.07 eV without RPBE)"}, "top_above_the_free_molecule_eV": {"rev-vdW-DF2": -0.06, "r²SCAN+rVV10": -0.23, "optB88-vdW": -0.06, "RPBE": 0.81, "range": "1.04 eV, 359% of their mean size (0.17 eV without RPBE)", "signs": "differ, but only by RPBE's"}, "reaction_energy_eV": {"rev-vdW-DF2": -0.26, "r²SCAN+rVV10": -0.29, "optB88-vdW": -0.2, "RPBE": -0.05, "range": "0.24 eV, 120% of their mean size (0.09 eV without RPBE)", "signs": "agree"}, "rates": {"about": "By transition-state theory, at kT/h over the highest in free energy of the top and the two sides, with no tunnelling, diffusion or count of equivalent paths. Where two fragments meet, a constant is per site, and is to be multiplied by both coverages. The adsorbate's atoms vibrate harmonically on a rigid slab, with imaginary modes and those under 50 cm⁻¹ raised to that, which understates the entropy of what is loosely bound.", "°C": [200, 300, 400], "forward": {"rev-vdW-DF2_zero_point_change_to_the_top_eV": -0.14, "rev-vdW-DF2_prefactor_over_the_top_at_300_°C_per_s": "3.1e+12", "log10_rate_constant_per_s": {"rev-vdW-DF2": [9.0, 9.7, 10.2], "r²SCAN+rVV10": [8.3, 9.1, 9.7], "optB88-vdW": [8.7, 9.4, 9.9], "RPBE": [7.8, 8.7, 9.3], "range": [1.2, 1.0, 0.9], "range_without_RPBE": [0.7, 0.6, 0.5]}}, "backward": {"rev-vdW-DF2_zero_point_change_to_the_top_eV": 0.02, "rev-vdW-DF2_prefactor_over_the_top_at_300_°C_per_s": "1.2e+13", "log10_rate_constant_per_s": {"rev-vdW-DF2": [5.1, 6.6, 7.6], "r²SCAN+rVV10": [4.1, 5.7, 6.8], "optB88-vdW": [5.5, 6.8, 7.8], "RPBE": [6.2, 7.4, 8.3], "range": [2.1, 1.7, 1.5], "range_without_RPBE": [1.4, 1.1, 1.0]}}, "from_the_gas": {"about": "Of an ideal gas that is trapped at every collision, and then either leaves or takes this step, on 15 sites a nm².", "collisions_per_site_and_s_at_10_Pa": [12000.0, 11000.0, 10000.0], "log10_chance_per_collision": {"rev-vdW-DF2": [-1.4, -1.6, -1.7], "r²SCAN+rVV10": [-0.1, -0.3, -0.5], "optB88-vdW": [-1.4, -1.6, -1.7], "RPBE": [-10.6, -9.2, -8.2], "range": [10.5, 8.9, 7.7], "range_without_RPBE": [1.3, 1.3, 1.2]}}}, "in_rev-vdW-DF2": {"apart": {"CH3CH2CH3*": "no bond to the slab", "CH3CH2CH2*": "C to 2 Rh; H to 1 Rh", "H*": "H to 2 Rh"}, "along_the_path": {"before": {"eV_against_the_top_on_the_structures_mesh": -0.41, "parting_C8–H10_Å": 1.14, "bonded": "no bond to the slab"}, "top": {"eV_against_the_top_on_the_structures_mesh": 0.0, "parting_C8–H10_Å": 1.57, "bonded": "C to 1 Rh; H to 2 Rh"}, "after": {"eV_against_the_top_on_the_structures_mesh": -0.65, "parting_C8–H10_Å": 2.72, "bonded": "C to 2 Rh; H to 2 Rh; H to 1 Rh"}}, "at_the_top": {"bonds_to_the_slab_Å": {"C8–Rh(s)": [2.21], "H10–Rh(s)": [1.69, 1.94]}, "own_bonds_Å": {"C1–C5": 1.52, "C5–C8": 1.52}, "bader_charge_e": -0.04, "bader_charges_e": {"C1": 0.01, "C5": 0.06, "C8": -0.13}, "work_function_eV": {"clean": 5.15, "with_it": 4.7}, "d_band_centre_of_the_bonded_atoms_when_clean_eV": -1.6, "largest_move_of_a_slab_atom_Å": 0.08, "wavenumbers_cm-1": "762i 33 55 95 124 158 239 359 364 512 697 772 860 925 1002 1058 1115 1170 1239 1316 1352 1382 1407 1431 1436 1584 2878 2891 2896 2927 2967 2976 3001", "structure_Å": "C1 0.00 0.00 2.55; H2 0.77 0.73 2.84; H3 -0.38 0.30 1.56; H4 -0.83 0.08 3.27; C5 0.57 -1.41 2.51; H6 1.40 -1.47 1.78; H7 1.02 -1.66 3.50; C8 -0.46 -2.49 2.22; H9 -1.32 -2.45 2.91; H10 -1.48 -1.90 1.19; H11 -0.05 -3.52 2.28; Rh(s) -0.74 -2.94 0.08; Rh(s) -2.88 -1.23 0.02"}}, "notes": ["In RPBE the reactant lies above the free molecule at this structure, so that method's rates here mean little.", "No barrier was sought between the gas and its adsorbed state."], "run_times": ["a search for a fragment's poses with the learned potential PET-MAD (83 atoms): 408 s on 16 vCPUs (AMD EPYC).", "a search for a step's saddles with the learned potential PET-MAD (83 atoms): 485 s on 16 vCPUs (AMD EPYC).", "rev-vdW-DF2 search for a saddle and its ends in our DFT code, with the learned potential PET-MAD choosing the steps, 2 runs (83 atoms): 463 to 2,282 s each on 16 vCPUs (AMD EPYC, Intel Xeon).", "rev-vdW-DF2 relaxation of a slab in our DFT code (72 atoms): 34 s on 16 vCPUs (AMD EPYC).", "rev-vdW-DF2 single point on a slab in our DFT code, with a search for lower electronic states, 3 runs (72 to 83 atoms): 25 to 1,089 s each on 16 vCPUs (AMD EPYC, Intel Xeon).", "r²SCAN+rVV10 single point on a slab in our DFT code, with a search for lower electronic states, 2 runs (72 to 83 atoms): 122 to 495 s each on 16 vCPUs (AMD EPYC, Intel Xeon).", "optB88-vdW single point on a slab in our DFT code, with a search for lower electronic states, 2 runs (72 to 83 atoms): 38 to 53 s each on 16 vCPUs (AMD EPYC).", "RPBE single point on a slab in our DFT code, with a search for lower electronic states, 2 runs (72 to 83 atoms): 29 to 52 s each on 16 vCPUs (AMD EPYC).", "searches for saddles and their ends with a learned potential, and not DFT (83 atoms): 21 s on one shared H100.", "rev-vdW-DF2 force constants of an adsorbate by finite differences in our DFT code, 2 runs (83 atoms): 490 to 2,066 s each on 16 vCPUs (AMD EPYC, Intel Xeon)."]}